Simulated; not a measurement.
{"formula": "C2O2Cl4", "space_group": "P2_1/c", "property": "band gap", "method": {"name": "HSE06, without phonons or spin–orbit coupling, but for the values that name the coupling", "program": "dft", "known_error": "In our tests on crystals of molecules or rare-gas atoms, HSE06's gap was 2 to 4.6 eV narrower than our G₀W₀'s and 3.8 narrower than one measured band gap, though 0.3 above one edge of absorption."}, "notes": ["Coordinates of k are in the reciprocal axes of the conventional cell."], "values": {"band_gap_eV": 6.33, "gap_type": "direct", "valence_top_at": "zone-boundary point k = (0.5, 0, 0)", "conduction_bottom_at": "zone-boundary point k = (0.5, 0, 0)", "least_direct_gap_eV": 6.33, "band_gap_with_spin_orbit_eV": 6.33}, "structure": {"cell": {"a": 5.46, "b": 14.031, "c": 8.992, "beta": 113.01}, "sites": [["C", "4e", 0.06, 0.185, 0.4039], ["C", "4e", 0.1368, 0.5457, 0.2484], ["O", "4e", 0.0794, 0.0909, 0.3753], ["O", "4e", 0.1254, 0.7357, 0.1614], ["Cl", "4e", 0.0287, 0.073, 0.7476], ["Cl", "4e", 0.1951, 0.5983, 0.4377], ["Cl", "4e", 0.3575, 0.2797, 0.0537], ["Cl", "4e", 0.4258, 0.5482, 0.2048]], "relaxed_in": "r²SCAN+rVV10", "starting_structure": "a measured one from the Crystallography Open Database"}, "ground_state": {"method": "r²SCAN+rVV10", "program": "dft", "energy_above_hull_meV_per_atom": 91, "band_gap_eV": 5.14, "magnetic_order": "none"}, "notes_on_the_results": {"notes": ["Spin–orbit coupling doesn't change the gap in r²SCAN on this structure, and so is taken not to change HSE06's.", "The remaining notes are on the crystal's structure and ground state.", "Its volume ends 5% smaller than in the measured structure from which it began. The calculation leaves out thermal and zero-point expansion.", "An estimate puts this formula's other structure higher. It rests on a stored DFT result in the DFT code's r²SCAN, shifted by a fit to the scale of the DFT code's r²SCAN+rVV10. Only the shift depends on a structure that a learned potential relaxed."]}, "run_times": {"this_property": ["HSE06 single point with band energies (32 atoms, 12 k-points, bands at 6 k-points): 22 s on 32 vCPUs (Intel Xeon).", "r²SCAN single point (32 atoms, 16 k-points): 15 s on 4 vCPUs (Intel Xeon).", "r²SCAN single point (32 atoms, 72 k-points): 11 s on 16 vCPUs (AMD EPYC).", "r²SCAN single point with band energies, 2 runs (32 atoms, 16 k-points): 12 s (bands at 43 k-points) and 15 s (bands at 93 k-points) on 16 vCPUs (AMD EPYC).", "r²SCAN+SOC single point with band energies (32 atoms, 16 k-points, with a search for the band edges over many further k-points): 15 s on 16 vCPUs (AMD EPYC).", "Together these used 27 vCPU-minutes.", "Of these, the runs added for a study of the band edges with spin–orbit coupling (methods run: r²SCAN, r²SCAN+SOC) used 15 vCPU-minutes.", "A calculation may also rest on runs that weren't added for it."]}}